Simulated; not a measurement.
{"formula": "Ca2AuZn7", "space_group": "P-4m2", "property": "vacancy", "of": {"defect": "Zn vacancy", "site": ["Zn", "1b", 0.5, 0.5, 0], "charge": 0}, "method": {"name": "r²SCAN supercell, relaxed in a fixed cell", "program": "dft", "known_error": "In 25 pure metals the vacancy's energy was 0.3 eV from the measured one on average and up to 1.1 eV off; no alloy or metallic compound was checked, and of magnetic compounds only two oxides, whose O vacancies were 0.3 and 0.9 eV too high."}, "notes": ["It is in a supercell of 50 atoms that repeats every 9.3 Å.", "Its cell was run without spin, so no moment was looked for.", "In the compound the chemical potential of Zn is at most its element's, and wherever it is lower, the vacancy costs less by as much.", "An element's sites are numbered in the order in which the structure lists them.", "The values leave out spin–orbit coupling."], "structure": {"cell": {"a": 4.146, "c": 10.918}, "sites": [["Ca", "2g", 0, 0.5, 0.2538], ["Au", "1a", 0, 0, 0], ["Zn", "1b", 0.5, 0.5, 0], ["Zn", "1c", 0.5, 0.5, 0.5], ["Zn", "1d", 0, 0, 0.5], ["Zn", "2g", 0, 0.5, 0.6328], ["Zn", "2g", 0, 0.5, 0.8583]], "relaxed_in": "r²SCAN", "starting_structure": "a calculated one from the Alexandria database"}, "values": {"formation_energy_with_its_atom_put_in_its_element_eV": 0.69, "the_same_with_no_atom_moved_eV": 0.88, "element_as": "hcp Zn (space group P6_3/mmc)", "change_of_net_moment_muB": null}, "ground_state": {"method": "r²SCAN", "program": "dft", "energy_above_hull_meV_per_atom": 60, "magnetic_order": "none"}, "notes_on_the_results": {"notes": ["Of the sites that DFT relaxed, the cheapest is Zn1.", "Relaxing moves the nearest atoms: 4 Zn by 0.21 Å inwards on average; 4 Au by 0.10 Å outwards.", "The vacancy is set against the supercell relaxed without it, which lies 0.03 eV above the undistorted crystal. One Zn lies 6.9 Å away, about as far as the supercell reaches, yet its bond to one Zn, which is 6.2 Å from the defect, goes from 2.92 to 2.76 Å. So the distortion may be that of the defect and its copies together, and a lone one's may differ. A learned potential (PET-OMat) gave DFT its first guesses, and found no other low minimum by pushing the atoms around this vacancy. Also relaxed: Zn5 from its first guess, 0.01 eV higher (its largest move is Zn's 0.37 Å); Zn5 from a pushed guess, 0.04 eV higher (its largest move is Au's 1.43 Å and its shortest new contact is Au–Zn at 2.81 Å); Zn4 from the undistorted crystal, 0.27 eV higher (its largest move is Zn's 0.23 Å); Zn2, 0.30 eV higher; Zn3 from a pushed guess, 0.34 eV higher. Part of that comparison is only on the relaxation's coarser k-points."]}, "run_times": {"this_property": ["The learned potential PET-OMat, relaxations of a supercell with a vacancy (49 atoms, 5 defect positions): 2.9 min on 16 vCPUs (AMD EPYC).", "r²SCAN relaxation in a fixed cell, 11 runs (18 k-points): from 69 s (49 atoms, 5 steps) to 2.6 min (49 atoms, 7 steps) on 16 vCPUs (Intel Xeon), summing to 20 min.", "r²SCAN single point, 10 runs: from 45 s (49 atoms, 18 k-points) to 14 min (49 atoms, 196 k-points) on 16 vCPUs (Intel Xeon), summing to 48 min.", "r²SCAN single point (10 atoms, 90 k-points): 35 s on 4 vCPUs (Intel Xeon).", "Together these used 19 vCPU-hours.", "Its runs, timed or not, include those on the perfect crystal, but not any shared ones behind its element's energy."]}}